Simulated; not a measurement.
{"formula": "Gd2US5", "space_group": "Pnma", "property": "band gap", "method": {"name": "HSE06, without phonons or spin–orbit coupling", "program": "dft", "known_error": "We have no test on such magnets, and in our tests on four magnetic dioxides of actinides HSE06 missed the measured gap by 0.3 eV on average."}, "notes": ["HSE06 with spin–orbit coupling isn't set up here for magnets.", "Spin–orbit coupling, which is left out, splits a partly filled f shell, and may change this gap markedly.", "The remaining notes are on the crystal's structure and ground state.", "A partly filled 5f shell has several states in r²SCAN, and a calculation can end in one that is up to 0.1 eV per atom above the lowest, with another gap and another ranking of the magnetic orders.", "The ground state's moments on uranium are the spins alone, without the orbital moments that spin–orbit coupling brings. The real moments on uranium, and their order, may be quite different, or they may vanish.", "r²SCAN puts the filled 5f levels of uranium too high and the empty ones too low, so the real gap may be much wider than r²SCAN's.", "r²SCAN can choose the wrong magnetic order, or give one to a crystal that really has none."], "caution": "The crystal's structure or ground state is in some doubt; see the notes after the results.", "structure": {"cell": {"a": 11.763, "b": 8.013, "c": 7.449}, "sites": [["Gd", "8d", 0.1784, 0.0011, 0.0153], ["U", "4c", 0.489, 0.25, 0.0768], ["S", "4c", 0.2164, 0.25, 0.2973], ["S", "4c", 0.3149, 0.25, 0.8264], ["S", "4c", 0.4996, 0.25, 0.4604], ["S", "8d", 0.0998, 0.0436, 0.6601]], "relaxed_in": "r²SCAN", "starting_structure": "a calculated one from the Materials Project"}, "values": {"band_gap_eV": 1.61, "gap_type": "direct", "valence_top_at": "Γ", "conduction_bottom_at": "Γ", "least_direct_gap_eV": 1.61, "band_gap_with_spin_orbit_eV": null}, "ground_state": {"method": "r²SCAN", "program": "dft", "energy_above_hull_meV_per_atom": 0, "band_gap_eV": 0.25, "band_gap_with_spin_orbit_eV": 0.0, "magnetic_order": "ferrimagnetic", "kind_of_order_is_decided_in_this_method": false}, "notes_on_the_results": {"notes": ["Both edges belong to the majority spin.", "The remaining notes are on the crystal's structure and ground state.", "The magnetic order is undecided, since the lowest states are too close to rank with confidence.", "The gap depends on the order: in r²SCAN and on the same k-points, another state, with opposed spins and no net moment, has a gap that is 0.13 eV wider."]}, "run_times": {"this_property": ["HSE06 single point with band energies, 2 runs (32 atoms, 18 k-points, bands at 6 k-points, spin-polarised): 27 to 30 min each on 32 vCPUs (AMD EPYC).", "PBEsol+U single point, 2 runs (32 atoms, 4 k-points, spin-polarised): 1.7 to 3.0 min each on 4 vCPUs (AMD EPYC).", "PBEsol+U search for the lowest filling of the orbitals (32 atoms, 4 k-points, spin-polarised, light settings): 6.3 min on 4 vCPUs (AMD EPYC).", "Together these used 32 vCPU-hours."]}}